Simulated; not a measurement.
{"formula": "AuMo6Te6", "space_group": "C2", "property": "relaxed structure and formation energy", "method": {"name": "r²SCAN+rVV10", "program": "dft", "known_error": "On layered crystals in our tests, it missed measured formation enthalpies by 0.08 eV per atom and volumes by 1.9% on average. Its competing phases and elements may have used any of our builds. Put on one zero, their energies agreed within 0.13 meV per atom in nine of ten, but about one magnetic run in fifty ended in another state."}, "notes": ["A learned potential took the relaxation's first steps, and DFT finished it. No distortion of lower symmetry was looked for, except any that an order of spins or orbitals brings, so the crystal may be unstable against one.", "The values with spin–orbit coupling rest on a further run, with no atom moved. All the others leave it out.", "The hull is built from a list of measured and predicted phases of these elements, in the same method. Most of those were relaxed by a learned potential and then loosely by DFT, which in a few left the potential's cell as it was.", "In our tests the cohesive energies of 22 transition metals missed by 0.4 eV per atom on average, and a compound carries its elements' errors in proportion.", "The states at the Fermi level are averaged over about 0.1 eV.", "A label such as Mo1 counts that element's sites, in the structure's order.", "The formation energy is relative to fcc Au, bcc Mo and trigonal Te."], "values": {"formation_energy_eV_per_atom": -0.215, "energy_above_hull_meV_per_atom": 20, "cohesive_energy_eV_per_atom": 4.43, "band_gap_eV": 0.0, "states_at_fermi_level_per_eV_per_atom": 0.35, "unenhanced_sommerfeld_coefficient_mJ_per_K2_per_mol_of_atoms": 0.83, "density_g_per_cm3": 7.82, "volume_Å3_per_atom": 25.14, "magnetic_order": "none", "formation_energy_with_spin_orbit_eV_per_atom": -0.206, "band_gap_with_spin_orbit_eV": 0.0, "states_at_fermi_level_with_spin_orbit_per_eV_per_atom": 0.37, "dimensions_of_bonding": 2, "is_polar": true, "nearest_neighbours_Å": {"Mo–Mo": 2.63, "Au–Te": 2.74, "Mo–Te": 2.77}, "neighbours": {"Au": "4 Te at 2.74 Å and 2 Mo at 3.31 Å [AuTe₄ tetrahedron, angles 99 to 131°]", "Mo1": "6 Mo at 2.63 to 2.77 Å, 4 Te (2 at 2.80, 1 at 2.91 and 1 at 2.97 Å) and 1 Au at 3.31 Å", "Mo2 and Mo3": "6 Mo at 2.63 to 2.77 Å and 4 Te at 2.77 to 2.98 Å", "Te1 and Te3": "1 Au at 2.74 Å and 4 Mo at 2.77 to 2.98 Å", "Te2": "4 Mo (2 at 2.80, 1 at 2.85 and 1 at 2.86 Å)"}, "lowest_mixture_of_other_formulas": [{"formula": "Mo3Te4", "space_group": "R-3", "share_of_atoms": 0.808, "formation_energy_eV_per_atom": -0.291, "structure_is_from": "the Materials Project"}, {"formula": "Mo", "share_of_atoms": 0.115}, {"formula": "Au", "share_of_atoms": 0.077}], "energy_above_that_mixture_meV_per_atom": 20}, "structure": {"cell": {"a": 17.66, "b": 4.596, "c": 9.536, "beta": 122.38}, "sites": [["Au", "2a", 0, 0, 0], ["Mo", "4c", 0.1474, 0.2251, 0.9108], ["Mo", "4c", 0.194, 0.7261, 0.812], ["Mo", "4c", 0.2033, 0.7273, 0.0966], ["Te", "4c", 0.0302, 0.7018, 0.786], ["Te", "4c", 0.1308, 0.2253, 0.6019], ["Te", "4c", 0.1612, 0.2499, 0.2283]], "relaxed_in": "r²SCAN+rVV10", "before_relaxation": {"source": "a guess, made by putting other elements into another crystal's structure, and relaxing or resizing it with learned potentials", "space_group": "C2", "cell": {"a": 17.572, "b": 4.629, "c": 9.783, "beta": 121.45}, "sites": [["Au", "2a", 0, 0, 0], ["Mo", "4c", 0.1471, 0.2332, 0.9125], ["Mo", "4c", 0.1964, 0.7355, 0.8187], ["Mo", "4c", 0.2003, 0.737, 0.0915], ["Te", "4c", 0.0311, 0.7137, 0.7859], ["Te", "4c", 0.1365, 0.2357, 0.6174], ["Te", "4c", 0.1599, 0.2575, 0.2225]]}}, "notes_on_the_results": {"notes": ["Through its 4 Te, Au shares edges with 4 Mo, and corners with 8 Mo. Through their 4 Te, Mo1 and Mo3 each share edges with 1 Au and 4 Mo, and corners with 1 Au and 4 Mo (Mo–Te–Mo 55 to 105°). Through its 4 Te, Mo2 shares edges with 4 Mo, and corners with 2 Au and 4 Mo (Mo–Te–Mo 55 to 107°).", "The strongest bonds, judged by their lengths, form layers, and the shortest contact between those is Te–Te at 3.88 Å.", "Another structure of this formula, one built by analogy with a form of AgMo₆Te₆, in space group C2/m, lies 6 meV per atom above the crystal.", "No lower state came from starting with parallel spins."]}, "run_times": {"relaxation_and_ground_state": ["The learned potential PET-MAD, first guess at the structure, which DFT may not use (13 atoms): 12 s on 4 vCPUs (AMD EPYC).", "r²SCAN+rVV10 single point (13 atoms, 36 k-points, spin-polarised): 40 s on 4 vCPUs (AMD EPYC).", "r²SCAN+rVV10 single point, 3 runs (13 atoms, 120 k-points, light settings): from 11 s to 21 s (spin-polarised) on 16 vCPUs (AMD EPYC), summing to 53 s.", "r²SCAN+rVV10 relaxation, 2 runs (13 atoms): 43 s (288 k-points, 4 steps) and 46 s (120 k-points, 9 steps) on 16 vCPUs (AMD EPYC).", "r²SCAN+rVV10 single point with band energies (13 atoms, 135 k-points, bands at 218 k-points): 43 s on 16 vCPUs (AMD EPYC).", "r²SCAN+rVV10 single point with density of states (13 atoms, 81 k-points, 648-point k-mesh for the density of states): 29 s on 16 vCPUs (AMD EPYC).", "r²SCAN+rVV10+SOC single point with density of states (13 atoms, 81 k-points, 648-point k-mesh for the density of states): 88 s on 16 vCPUs (AMD EPYC).", "Together these used 84 vCPU-minutes."]}}